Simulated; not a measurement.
{"formula": "CsBaTiF6", "space_group": "Imma", "property": "band gap", "method": {"name": "HSE06, without phonons or spin–orbit coupling", "program": "dft", "known_error": "In our tests on 44 magnetic insulators of 3d metals, HSE06 missed the measured gap, mostly an edge of absorption, by 0.7 eV on average, and was usually too wide."}, "notes": ["Excitations within a partly filled d shell can absorb light far below this gap.", "Coordinates of k are in the reciprocal axes of the conventional cell.", "The remaining notes are on the crystal's structure and ground state.", "r²SCAN+U can choose the wrong magnetic order, or give one to a crystal that really has none.", "A U can give moments to a compound with one d electron that really has none, as it does the metal SrVO₃, and VO₂, whose ions really pair."], "caution": "The crystal's structure or ground state is in some doubt; see the notes after the results.", "structure": {"cell": {"a": 7.743, "b": 8.514, "c": 10.591}, "sites": [["Cs", "4e", 0, 0.25, 0.5936], ["Ba", "4a", 0, 0, 0], ["Ti", "4c", 0.25, 0.25, 0.25], ["F", "4e", 0, 0.25, 0.1841], ["F", "4e", 0, 0.25, 0.8729], ["F", "16j", 0.2131, 0.0847, 0.3746]], "relaxed_in": "r²SCAN+U (U = 1.4 eV on Ti)", "starting_structure": "a calculated one from the Alexandria database"}, "values": {"band_gap_eV": 3.18, "gap_type": "direct", "valence_top_at": "zone-boundary point k = (0, 0, 1)", "conduction_bottom_at": "zone-boundary point k = (0, 0, 1)", "least_direct_gap_eV": 3.18, "sizes_of_the_largest_moments_within_atomic_spheres_μB": {"Ti": 0.71}}, "ground_state": {"method": "r²SCAN+U", "program": "dft", "energy_above_hull_meV_per_atom": 37, "band_gap_eV": 1.93, "magnetic_order": "ferromagnetic", "kind_of_order_is_decided_in_this_method": false}, "notes_on_the_results": {"notes": ["Both edges belong to the majority spin.", "The conduction bands are as low at Γ, to within 0.01 eV.", "The remaining notes are on the crystal's structure and ground state.", "The magnetic order is undecided, since the lowest states are too close to rank with confidence."]}, "run_times": {"this_property": ["HSE06 single point with band energies (18 atoms, 3×3×3 k-mesh, bands at 5 k-points, spin-polarised): 40 s on 16 vCPUs (Intel Xeon)."]}}